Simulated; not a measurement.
{"formula": "C11H10O2", "space_group": "P-1", "property": "refractive index and optical absorption", "method": {"name": "r²SCAN+rVV10 by independent particles, moved to HSE06's gap, without excitons, local fields, phonons or spin–orbit coupling", "program": "dft", "known_error": "In our tests on three crystals of molecules or rare-gas atoms the refractive index was 6 to 9% too high, partly because their relaxed cells are denser than the measured ones."}, "notes": ["Local fields, which are strong in a molecule or a molecular ion, would lower the index most along its bonds, and can halve the birefringence, though they hardly changed a carbonate's.", "The onsets rest on HSE06's gap, which is too narrow in such crystals, and leave out excitons, which lower a real edge and so take back much of that error, or reverse it. In our two tests, that gap lay 0.3 and 0.4 eV above the measured edge of absorption.", "The remaining notes are on the crystal's structure and ground state.", "In a crystal of molecules, the gap in r²SCAN+rVV10 was typically 35 to 45% narrower than by G₀W₀ in our tests."], "values": {"refractive_index_at_long_wavelengths": 1.83, "electronic_permittivity": 3.35, "refractive_index_at_589_nm": 1.91, "refractive_index_at_589_nm_by_polarisation": {"along a": 1.54, "at 32° from b": 1.9, "at 20° from c": 2.24}, "birefringence_at_long_wavelengths": 0.57, "birefringence_at_589_nm": 0.7, "abbe_number": 12, "onset_of_direct_absorption_at_1_per_μm_eV": 3.53, "onset_above_band_gap_eV": 0.03, "onset_of_direct_absorption_at_10_per_μm_eV": 3.57, "direct_absorption_at_589_nm_per_μm": 0, "efficiency_of_an_ideal_solar_cell_0.5_μm_thick_by_direct_absorption_percent": 1.1}, "structure": {"cell": {"a": 6.716, "b": 7.186, "c": 9.749, "alpha": 96, "beta": 106.78, "gamma": 109.45}, "sites": [["C", "2i", 0.0046, 0.2368, 0.3994], ["C", "2i", 0.1012, 0.8698, 0.7592], ["C", "2i", 0.1058, 0.7609, 0.8687], ["C", "2i", 0.1967, 0.0825, 0.8], ["C", "2i", 0.205, 0.8625, 0.0155], ["C", "2i", 0.2937, 0.182, 0.9458], ["C", "2i", 0.2915, 0.8294, 0.2656], ["C", "2i", 0.3016, 0.0742, 0.0582], ["C", "2i", 0.3942, 0.0453, 0.3103], ["C", "2i", 0.4011, 0.1668, 0.2124], ["C", "2i", 0.4903, 0.6089, 0.7358], ["H", "2i", 0.029, 0.5969, 0.8413], ["H", "2i", 0.0795, 0.4, 0.4116], ["H", "2i", 0.1191, 0.796, 0.5448], ["H", "2i", 0.1363, 0.1856, 0.4559], ["H", "2i", 0.1918, 0.1687, 0.7148], ["H", "2i", 0.3635, 0.3461, 0.9753], ["H", "2i", 0.3486, 0.5491, 0.7744], ["H", "2i", 0.3915, 0.463, 0.222], ["H", "2i", 0.4282, 0.5659, 0.6163], ["H", "2i", 0.4694, 0.1096, 0.4274], ["O", "2i", 0.2027, 0.7453, 0.1167], ["O", "2i", 0.2749, 0.7105, 0.3463]], "relaxed_in": "r²SCAN+rVV10", "starting_structure": "a measured one from the Crystallography Open Database"}, "ground_state": {"method": "r²SCAN+rVV10", "program": "dft", "energy_above_hull_meV_per_atom": 159, "magnetic_order": "none"}, "notes_on_the_results": {"notes": ["Every transition is moved up by 0.69 eV, which makes the least direct gap 3.53 eV, as in HSE06. The band gap in HSE06 is 3.51 eV, and without phonons nothing is absorbed between the two.", "The transition across r²SCAN+rVV10's least direct gap, at Γ, is allowed: its Kane energy 2|p|²/m is 1.20 eV, as a mean over polarisations. That is summed over the 2 transitions within about 0.03 eV of the lowest.", "Some polarisation reaches 1 per μm at 3.53 eV, and at 4.23 eV all of them do, a spread of 0.69 eV. The first polarisation lies at 16° from c and the last at 23° from b, 86° apart.", "Up to 11 eV, the mean ε₂, smoothed by 0.1 eV, has 6 peaks, of which the lowest in energy and the most prominent are 2.7 at 3.7 eV, 3.6 at 4.4 eV, 5.4 at 5.6 eV and 1.2 at 8.6 eV.", "The remaining notes are on the crystal's structure and ground state.", "Its volume ends 8% smaller than in the measured structure from which it began. The calculation leaves out thermal and zero-point expansion."]}, "run_times": {"this_property": ["HSE06 single point with band energies (46 atoms, 24 k-points, bands at 4 k-points): 54 s on 16 vCPUs (Intel Xeon).", "r²SCAN+rVV10 single point with independent-particle optics (46 atoms, 48 k-points, 24-point k-mesh for the optics, 171 bands, k·p interpolation between the k-points): 42 s on 16 vCPUs (Intel Xeon).", "r²SCAN+rVV10 single point with independent-particle optics (46 atoms, 48 k-points, 1 k-point for the optics, 63 empty bands): 33 s on 16 vCPUs (Intel Xeon).", "Together these used 34 vCPU-minutes."]}}